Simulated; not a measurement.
{"formula": "YHfNi", "space_group": "P4/nmm", "property": "plasma frequency and Fermi velocity", "method": {"name": "r²SCAN", "program": "The DFT code and BoltzTraP2 26.3.1", "known_error": "In our tests on 28 metals, its plasma frequencies missed the measured ones by 13% in the median and were mostly too high, most of all in the magnets Fe and FeSn, at 1.7 and 2.6 times the measured."}, "notes": ["BoltzTraP2 interpolated the bands from 390 irreducible k-points. The sums over the Fermi surface are at 300 K, without spin–orbit coupling. The plasma frequency is Drude's, unscreened. All electrons are taken to have one mean free path λ, which isn't calculated. Correlations that make electrons heavier are left out."], "structure": {"origin_choice": 2, "cell": {"a": 4.495, "c": 6.38}, "sites": [["Y", "2c", 0.25, 0.25, 0.3826], ["Hf", "2a", 0.75, 0.25, 0], ["Ni", "2c", 0.25, 0.25, 0.8046]], "relaxed_in": "r²SCAN", "starting_structure": "a calculated one from the Alexandria database"}, "values": {"plasma_frequency_eV": 3.23, "rms_fermi_velocity_1e5_m_per_s": 2.94, "resistivity_times_mean_free_path_1e-16_ohm_m2": 14.5, "lowest_plasma_frequency_eV": 3.02, "highest_plasma_frequency_eV": 3.33, "resistivity_times_mean_free_path_along_best_axis_1e-16_ohm_m2": 13.9, "resistivity_times_mean_free_path_along_worst_axis_1e-16_ohm_m2": 15.9}, "ground_state": {"method": "r²SCAN", "program": "dft", "energy_above_hull_meV_per_atom": 18, "magnetic_order": "none"}, "notes_on_the_results": {"notes": ["The plasma frequency is 3.33 eV in the ab plane and 3.02 along c, with a root mean square of 3.23. On their own k-mesh, these sums have 0.99 states per eV and atom at the Fermi level.", "The resistivity times λ is 13.9 × 10⁻¹⁶ Ω m² in the ab plane and 15.9 along c, with a harmonic mean of 14.5."]}, "run_times": {"this_property": ["r²SCAN single point with band energies, 2 runs (6 atoms, 360 k-points): 15 s (bands at 72 k-points) and 18 s (bands at 168 k-points) on 4 vCPUs (AMD EPYC).", "r²SCAN single point with band energies, 3 runs (6 atoms, 360 k-points): from 9 s to 10 s (both of those: bands at 320 k-points) on 16 vCPUs, summing to 28 s.", "BoltzTraP2, band interpolation and Boltzmann transport, 3 runs (6 atoms, 5 bands): from 3 s (168 irreducible k-points) to 5 s (72 irreducible k-points) on 4 vCPUs (Intel Xeon), summing to 11 s.", "Together these used 10 vCPU-minutes."]}}